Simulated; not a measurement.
{"formula": "Sb2S6O21", "space_group": "P-1", "property": "point defect", "of": {"defect": "Sn on Sb's site", "site": ["Sb", "2i", 0.211, 0.4079, 0.2856]}, "method": {"name": "r²SCAN+rVV10 supercell at one k-point, searched from several starting structures in PBEsol, corrected for its size, and set against HSE06's band edges", "program": "VASP 6.6.1, with our DFT code for the band edges and the permittivity, and pydefect 0.10.1 for the correction", "known_error": "Twenty donors' levels were 0.15 eV from measured ones on average, but the seven deeper than 0.1 eV were 0.4 off and the worst 1.4; formation energies were 0.5 eV off for Schottky and Frenkel pairs, nearly all in halides, and a like calculation of neutral oxygen vacancies was 0.8 eV off."}, "notes": ["Only the nearest neighbours are listed, so longer bonds may be left out.", "The remaining notes are on the crystal's structure and ground state.", "The gap in r²SCAN+rVV10 is typically 20 to 30% too narrow, by our tests.", "With spin–orbit coupling a gap in r²SCAN+rVV10 is usually too narrow, so it needn't be nearer the real one than the gap without."], "caution": "Some of these results are doubtful; see the notes after them.", "values": {"stable_charges": null, "transition_levels": null, "formation_energy_with_fermi_level_at_valence_band_top_eV": null, "formation_energy_with_fermi_level_in_mid_gap_eV": null}, "structure": {"cell": {"a": 6.625, "b": 9.602, "c": 12.172, "alpha": 87.78, "beta": 83.79, "gamma": 83.77}, "sites": [["Sb", "2i", 0.211, 0.4079, 0.2856], ["Sb", "2i", 0.2356, 0.0819, 0.7436], ["S", "2i", 0.0878, 0.3231, 0.9243], ["S", "2i", 0.1097, 0.7005, 0.4563], ["S", "2i", 0.2863, 0.0247, 0.2078], ["S", "2i", 0.3464, 0.4357, 0.7556], ["S", "2i", 0.4301, 0.8091, 0.9096], ["S", "2i", 0.4722, 0.7721, 0.5469], ["O", "2i", 0.0026, 0.2937, 0.4357], ["O", "2i", 0.0548, 0.3405, 0.0404], ["O", "2i", 0.0667, 0.6255, 0.1454], ["O", "2i", 0.0818, 0.8239, 0.3876], ["O", "2i", 0.0891, 0.5694, 0.4009], ["O", "2i", 0.1129, 0.9655, 0.176], ["O", "2i", 0.1753, 0.1752, 0.8983], ["O", "2i", 0.2331, 0.5619, 0.7216], ["O", "2i", 0.2485, 0.1334, 0.2879], ["O", "2i", 0.272, 0.8993, 0.8556], ["O", "2i", 0.287, 0.4109, 0.8865], ["O", "2i", 0.299, 0.311, 0.7024], ["O", "2i", 0.3269, 0.8427, 0.6272], ["O", "2i", 0.3511, 0.6753, 0.4738], ["O", "2i", 0.3797, 0.7828, 0.0238], ["O", "2i", 0.3799, 0.092, 0.0929], ["O", "2i", 0.4093, 0.1442, 0.5287], ["O", "2i", 0.4009, 0.3499, 0.4057], ["O", "2i", 0.4305, 0.562, 0.2495], ["O", "2i", 0.448, 0.9139, 0.2375], ["O", "2i", 0.4889, 0.311, 0.1562]], "relaxed_in": "r²SCAN+rVV10", "starting_structure": "a measured one from the Crystallography Open Database"}, "ground_state": {"method": "r²SCAN+rVV10", "program": "our DFT code", "energy_above_hull_meV_per_atom": 0, "magnetic_order": "none"}, "notes_on_the_results": {"notes": ["Charges from +1 to −1 were calculated, in a supercell of 116 atoms whose images lie 11.1 Å apart. There, at one mean-value k-point, away from Γ, VASP relaxed ten defect structures with PBEsol, and then, with r²SCAN+rVV10, the best at each charge that the defect held. A relaxation stops, often at its first step in the second functional, once it is predicted to gain under 4 meV more in the first or 8 meV in the second, and that gain is counted. One that runs out of steps may have up to 50 meV left. The size correction (after Kumagai and Oba) uses a static permittivity of 7 to 22 by axis. Of two sites it is on the one that is lowest at a charge of −1, by 0.28 eV in PBEsol. Its other charges were started only there, and on another site its levels may differ.", "The band edges are HSE06's, by our DFT code, 6.0 eV apart. Aligned by the mean electrostatic potential, HSE06's valence-band top lies 0.66 eV below r²SCAN+rVV10's, and its conduction-band bottom 0.37 eV above r²SCAN+rVV10's, whose gap is 4.95 eV with the supercell's settings. These values leave out spin–orbit coupling, which narrows the ground state's gap by 0.16 eV. Unless it is said below, a deep level stays put while those edges move, so its depth changes by that edge's shift.", "The defect's levels aren't settled, since at a charge of −1 a run didn't finish or didn't settle.", "The study goes on without counting those runs of the defect, so none of the numbers below is settled. As the Fermi level rises through the gap, the defect's charge goes from +1 to −1. (+1/−1) lies 1.89 eV above the valence-band top and 4.09 eV below the conduction-band bottom. It takes more than one electron at once (negative U), and there the charge 0 lies 0.17 eV higher.", "At a charge of −1, it has 7 O at 2.30 to 2.76 Å, where Sb had 7 O at 2.05 to 2.80 Å. At a charge of +1, it has 7 O at 2.05 to 2.39 Å, where Sb had 5 O at 2.05 to 2.46 Å, and 2 O atoms have moved 1.3 to 1.4 Å off their sites.", "Formation energy, not settled: 0.43 eV with the Fermi level in mid-gap (−0.36 eV at the valence-band top and −2.56 eV at the conduction-band bottom), under the conditions of growth that favour the defect most, with chemical potentials, counted from the elements at 0 K, of −4.32 eV for Sn and −3.20 eV for Sb, in equilibrium with solid SO₃ from the Materials Project, solid SO₂ from the Materials Project and solid Sn(SO₄)₂ from the Materials Project. Where the energy is below zero, the defect would form until it had moved the Fermi level.", "At a charge of 0 the defect can capture an electron from the conduction-band bottom, which frees 4.25 eV. Its luminescence isn't settled, since its levels aren't, so these numbers are only for information. The atoms then move, by 4.2 amu^½ Å in mass-weighted distance, and give 1.45 eV to phonons, so the emission peaks at 2.80 eV. Of that relaxation, 0.46 eV is the correction for the cell's size, mostly for the ions' polarisation beyond it. The motion and its forces are only those within the cell. By the forces that set off that motion, the phonons' mean energy is 73 meV, and so the Huang–Rhys factor is 20. That makes the band 0.77 eV wide at half its height in the cold, and 0.81 eV at 300 K. The two states' parabolas cross 1.4 eV up, which is the classical barrier to capture without light. Any error in HSE06's gap passes into these energies. This capture is at the level (0/−1), 1.72 eV above the valence-band top and 4.25 eV below the conduction-band bottom. That isn't among the levels above, since the state at a charge of 0 misses being stable by 0.17 eV where it comes nearest. In that state, with one unpaired electron and 55% of the atoms' spin on one Sn, it has 5 O at 2.07 to 2.40 Å, where Sb had 5 O at 2.05 to 2.46 Å.", "At a charge of −1 at least one starting structure didn't settle, or rearranged the whole cell, and is left out.", "The remaining notes are on the crystal's structure and ground state.", "The ground state's band edges weren't searched for again with spin–orbit coupling, so its gap with that may be too wide."]}, "run_times": {"this_property": ["Our DFT code, r²SCAN single point, 2 runs (58 atoms): 12 s (12 k-points) and 37 s (60 k-points) on 16 vCPUs (AMD EPYC).", "Our DFT code, r²SCAN single point with band energies, 3 runs (58 atoms): from 29 s (30 k-points, bands at 4 k-points) to 54 s (12 k-points, bands at 87 k-points) on 16 vCPUs (AMD EPYC), summing to 2.1 min.", "Our DFT code, HSE06 single point with band energies (58 atoms, 8 k-points, bands at 4 k-points): 6.4 min on 32 vCPUs (AMD EPYC).", "Our DFT code, r²SCAN DFPT Γ-point phonons, permittivity and Born charges with their ground state (58 atoms, 12 k-points, further k-points of its own for the field's response): 4.3 min on 16 vCPUs (AMD EPYC).", "pydefect, finite-size charge corrections, 10 runs: 2 to 4 s each on 4 vCPUs (AMD EPYC), summing to 27 s.", "Its runs, timed or not, include those on the perfect crystal, and any on an element, but not those behind its hull of competing phases."]}}